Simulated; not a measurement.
{"material": "LaZn on c-BN(110)", "family": "contacts to nitride semiconductors", "design": {"semiconductor": "c-BN", "face": "(110)", "contact": "LaZn"}, "name": "LaZn on c-BN(110)", "semiconductor": "c-BN", "semiconductor_face": "(110)", "contact": "LaZn", "contact_structure": "relaxed from COD 9008827", "contact_space_group": "Pm-3m", "spin": "none, so any magnetic order is left out", "terminating_element": null, "segregated_element": null, "method": "Periodic cells of alternating semiconductor and contact, each with two interfaces and its own orientation of the contact, which takes the strain. The learned potential PET-MAD chose each cell's endings and arrangement. Our DFT code then relaxed all but the semiconductor's middle in r²SCAN (PAW, 480 eV). A barrier joins r²SCAN's Fermi level to the bulk's HSE06 band edges through the electrostatic potential in that middle, with spin–orbit coupling in the valence edge. It and the interface energy are means of the cell's two interfaces. The interface energy is against the bulk semiconductor and the strained contact, whose strain energy is the learned potential's, at the chemical potentials given, which are in the middle of any range that is left free, and against the pure element for any added atoms. That with no reservoir has each cell at the potentials that favour it least, of those that the two crystals allow. A relaxation has settled once its forces are under 0.12 eV/Å and the next step promises under 0.03 eV, or once they are under 0.35 eV/Å and two steps have gained under 0.03 eV.", "check_against_measurements": {"summary": "This method failed its comparison with measurements on such contacts. Against published electron barriers of 13 contacts on GaN and AlN, it was 1.16 eV off (root mean square), though studies of n-type and p-type layers differ by more than that among themselves. Within one study, the difference between two contacts was 1.00 eV off, which is worse than the 0.42 eV of predicting none. AlGaN₂, BN, most compounds and interface energies are unchecked. That comparison came before the search was made to favour stoichiometric faces, and a rerun of most of its cases was still worse than predicting none. The calculated gaps of GaN and AlN are 3.15 and 5.61 eV, against a measured 3.43 (Liu et al., MRS Proceedings) and 6.02 (Physical Review B 82, 075208, 2010). So these values are this method's, and aren't known to be a real contact's.", "properties": {}}, "notes": ["every interface is clean and at 0 K; the search lets the outer 3 to 4 Å of each crystal mix, which for a reactive metal can take up most or all of the contact, as that may be only 11 Å thick", "the search is short and can miss the lowest arrangement, and the barriers have no image lowering or band bending", "the k-mesh is shifted to leave out the zone's centre, so states at a band's very edge aren't sampled; a negative barrier means that the Fermi level lies in the band, and its size is rough", "VASP supplied the band edges' small steps from the k-mesh to the true extrema, and the spin–orbit shift", "in choosing the cells, any more or less N than a stoichiometric face has was priced at whichever end of the semiconductor's range of chemical potentials favours it least"], "electron_barrier_eV": 2.44, "hole_barrier_eV": 3.34, "hse06_band_gap_eV": 5.78, "interface_energy_J_per_m2": 2.32, "interface_energy_with_no_reservoir_J_per_m2": 2.71, "values_are": "means over the cells", "cells_without_a_result": 0, "barrier_standard_error_eV": 0.14, "barrier_standard_error_is": "from the 0.27 eV by which such a contact's cells usually scatter", "chemical_potentials_against_the_elements_eV": {"B": -1.32, "N": -1.32, "La": -0.34, "Zn": -0.34}, "cells": [{"contact_face": "(100)", "contact_strains_percent": [2.1, -3.7], "area_angstrom2": 55.4, "formula": "B90La16N94Zn12", "electron_barrier_eV": 2.42, "hole_barrier_eV": 3.36, "interface_energy_J_per_m2": 1.72, "k_mesh": [4, 4, 1], "largest_force_eV_per_angstrom": 0.139, "relaxation_settled": true, "thickest_mixed_layer_angstrom": 0.0, "contact_atoms": 28, "contact_atoms_over_3.6_angstrom_from_the_semiconductors": 16, "structure_from_the_learned_potential": {"lattice_angstrom": [[0.0, 7.227, 0.0], [-7.665, 0.0, 0.0], [-0.03, 0.011, 34.003]], "species": ["Zn", "Zn", "Zn", "Zn", "La", "La", "La", "La", "N", "N", "B", "B", "N", "N", "N", "N", "N", "N", "B", "B", "B", "B", "N", "N", "N", "N", "N", "B", "N", "B", "B", "B", "B", "B", "B", "B", "N", "N", "N", "N", "N", "N", "B", "B", "B", "B", "N", "N", "B", "B", "B", "B", "N", "N", "N", "N", "B", "B", "B", "N", "N", "B", "N", "N", "N", "N", "B", "B", "B", "B", "N", "N", "N", "N", "N", "N", "B", "B", "B", "B", "B", "B", "N", "N", "N", "N", "N", "N", "B", "B", "B", "B", "B", "B", "N", "N", "N", "N", "N", "N", "B", "B", "B", "B", "B", "B", "N", "N", "N", "N", "N", "N", "B", "B", "B", "B", "B", "B", "N", "N", "N", "N", "N", "N", "B", "B", "B", "B", "B", "B", "N", "N", "N", "N", "N", "N", "B", "B", "B", "B", "B", "B", "N", "B", "B", "N", "N", "B", "B", "B", "B", "N", "N", "N", "B", "B", "B", "B", "N", "N", "N", "N", "N", "N", "B", "B", "B", "B", "B", "B", "B", "N", "N", "B", "N", "N", "N", "N", "B", "B", "B", "B", "N", "N", "N", "N", "N", "N", "B", "B", "N", "N", "La", "La", "La", "La", "Zn", "Zn", "Zn", "Zn", "La", "La", "La", "La", "Zn", "Zn", "Zn", "Zn", "La", "La", "La", "La"], "cartesian_positions_angstrom": [[-1.26, 1.587, -13.991], [-1.26, 5.2, -13.991], [-5.099, 1.524, -13.806], [-5.099, 5.138, -13.806], [-3.047, 6.916, -11.831], [-3.047, 3.302, -11.829], [-7.154, 6.913, -11.826], [-7.154, 3.3, -11.825], [-1.274, 1.272, -11.212], [-1.274, 4.885, -11.211], [-1.273, 5.44, -9.737], [-1.274, 1.823, -9.736], [-5.105, 2.629, -9.626], [-5.108, 6.24, -9.626], [-2.586, 6.268, -9.536], [-7.627, 2.65, -9.534], [-7.628, 6.268, -9.534], [-2.589, 2.652, -9.532], [-6.375, 1.948, -9.321], [-6.379, 5.562, -9.319], [-3.837, 1.945, -9.32], [-3.835, 5.564, -9.321], [-1.275, 4.471, -8.36], [-1.275, 0.86, -8.354], [-6.376, 0.871, -8.298], [-6.373, 4.48, -8.299], [-3.836, 0.862, -8.304], [-2.532, 3.588, -8.293], [-3.834, 4.48, -8.306], [-2.531, -0.023, -8.298], [-0.011, 3.594, -8.302], [-0.012, -0.016, -8.298], [-5.104, 3.618, -8.279], [-5.11, 0.004, -8.276], [-1.274, 1.779, -7.036], [-1.276, 5.394, -7.042], [-2.55, 2.688, -7.016], [-2.55, 6.307, -7.02], [-5.108, 2.7, -7.024], [-7.666, 2.698, -7.019], [-5.11, 6.314, -7.018], [-7.664, 6.308, -7.02], [-6.391, 1.81, -6.97], [-6.39, 5.42, -6.972], [-3.825, 1.804, -6.975], [-3.823, 5.422, -6.973], [-1.273, 0.891, -5.756], [-1.273, 4.507, -5.76], [-2.545, 3.609, -5.74], [-2.542, -0.008, -5.739], [0.001, 3.608, -5.734], [-7.666, -0.007, -5.736], [-3.824, 0.899, -5.741], [-3.826, 4.516, -5.74], [-6.383, 4.513, -5.744], [-6.384, 0.898, -5.744], [-5.103, 3.619, -5.728], [-5.103, 0.005, -5.724], [-1.273, 5.418, -4.472], [-2.554, 2.713, -4.472], [-7.667, 6.324, -4.468], [-1.276, 1.809, -4.473], [-2.547, 6.325, -4.47], [-7.664, 2.71, -4.467], [-5.112, 6.321, -4.469], [-5.105, 2.711, -4.47], [-6.391, 5.424, -4.462], [-3.826, 1.811, -4.458], [-6.385, 1.812, -4.461], [-3.825, 5.428, -4.459], [-1.278, 4.517, -3.194], [-1.278, 0.903, -3.194], [-6.387, 4.517, -3.194], [-6.387, 0.903, -3.194], [-3.832, 4.517, -3.194], [-3.832, 0.903, -3.194], [0.0, 0.0, -3.194], [0.0, 3.613, -3.194], [-5.11, 0.0, -3.194], [-5.11, 3.613, -3.194], [-2.555, 0.0, -3.194], [-2.555, 3.613, -3.194], [0.0, 6.323, -1.916], [0.0, 2.71, -1.916], [-5.11, 6.323, -1.916], [-5.11, 2.71, -1.916], [-2.555, 6.323, -1.916], [-2.555, 2.71, -1.916], [-6.387, 1.807, -1.916], [-6.387, 5.42, -1.916], [-3.832, 1.807, -1.916], [-3.832, 5.42, -1.916], [-1.278, 1.807, -1.916], [-1.278, 5.42, -1.916], [-6.387, 0.903, -0.639], [-6.387, 4.517, -0.639], [-3.832, 0.903, -0.639], [-3.832, 4.517, -0.639], [-1.278, 0.903, -0.639], [-1.278, 4.517, -0.639], [-5.11, 3.613, -0.639], [-5.11, 7.227, -0.639], [-2.555, 3.613, -0.639], [-2.555, 7.227, -0.639], [0.0, 3.613, -0.639], [0.0, 7.227, -0.639], [-5.11, 2.71, 0.639], [-5.11, 6.323, 0.639], [-2.555, 2.71, 0.639], [-2.555, 6.323, 0.639], [-7.665, 2.71, 0.639], [-7.665, 6.323, 0.639], [-3.832, 5.42, 0.639], [-3.832, 1.807, 0.639], [-1.278, 5.42, 0.639], [-1.278, 1.807, 0.639], [-6.387, 5.42, 0.639], [-6.387, 1.807, 0.639], [-3.832, 4.517, 1.916], [-3.832, 0.903, 1.916], [-1.278, 4.517, 1.916], [-1.278, 0.903, 1.916], [-6.387, 4.517, 1.916], [-6.387, 0.903, 1.916], [-2.555, 0.0, 1.916], [-2.555, 3.613, 1.916], [0.0, 0.0, 1.916], [0.0, 3.613, 1.916], [-5.11, 0.0, 1.916], [-5.11, 3.613, 1.916], [-2.555, 6.323, 3.194], [-2.555, 2.71, 3.194], [0.0, 6.323, 3.194], [0.0, 2.71, 3.194], [-5.11, 6.323, 3.194], [-5.11, 2.71, 3.194], [-1.278, 1.807, 3.194], [-1.278, 5.42, 3.194], [-6.387, 1.807, 3.194], [-6.387, 5.42, 3.194], [-3.832, 1.807, 3.194], [-3.832, 5.42, 3.194], [-6.386, 4.514, 4.468], [-5.115, 0.001, 4.453], [-5.113, 3.614, 4.455], [-6.391, 0.898, 4.469], [-3.841, 0.896, 4.469], [-0.011, -0.004, 4.465], [-2.546, 3.608, 4.464], [-2.554, -0.005, 4.465], [-0.006, 3.612, 4.463], [-3.836, 4.509, 4.469], [-1.278, 4.513, 4.485], [-1.284, 0.895, 4.483], [-6.402, 1.808, 5.709], [-6.396, 5.423, 5.706], [-3.832, 1.812, 5.704], [-3.827, 5.425, 5.703], [-7.664, 6.318, 5.746], [-0.011, 2.704, 5.742], [-5.112, 6.321, 5.746], [-2.56, 2.702, 5.745], [-5.119, 2.709, 5.751], [-2.555, 6.313, 5.744], [-1.274, 5.409, 5.768], [-1.285, 1.788, 5.769], [-5.114, 0.002, 7.01], [-5.114, 3.619, 7.012], [-0.021, -0.014, 7.02], [-0.023, 3.592, 7.026], [-2.538, 3.595, 7.023], [-6.386, 4.478, 7.037], [-6.383, 0.866, 7.044], [-2.534, -0.016, 7.02], [-3.842, 0.864, 7.035], [-3.842, 4.483, 7.036], [-1.28, 4.481, 7.083], [-1.278, 0.868, 7.088], [-6.389, 5.572, 8.044], [-6.381, 1.958, 8.05], [-3.844, 1.952, 8.048], [-3.842, 5.576, 8.044], [-7.636, 6.278, 8.259], [-2.593, 2.653, 8.258], [-2.588, 6.272, 8.256], [-7.634, 2.656, 8.264], [-5.117, 6.244, 8.357], [-5.11, 2.633, 8.359], [-1.277, 5.444, 8.474], [-1.279, 1.83, 8.476], [-1.276, 4.887, 9.946], [-1.276, 1.275, 9.947], [-7.161, 6.922, 10.556], [-7.16, 3.309, 10.557], [-3.064, 3.315, 10.553], [-3.064, 6.928, 10.552], [-5.111, 1.531, 12.517], [-5.111, 5.146, 12.517], [-1.28, 1.596, 12.704], [-1.28, 5.209, 12.704], [-7.009, 3.371, 14.481], [-3.217, 3.369, 14.482], [-7.009, 6.984, 14.481], [-3.217, 6.983, 14.482], [-1.282, 5.182, 16.36], [-5.116, 5.184, 16.36], [-1.282, 1.57, 16.36], [-5.116, 1.57, 16.36], [-7.019, 3.375, 18.256], [-3.229, 3.372, 18.252], [-7.019, 6.988, 18.256], [-3.229, 6.985, 18.252]]}, "structure_relaxed_in_r2scan": {"lattice_angstrom": [[0.0, 7.227, 0.0], [-7.665, 0.0, 0.0], [-0.018, 0.016, 34.226]], "species": ["Zn", "Zn", "Zn", "Zn", "La", "La", "La", "La", "N", "N", "B", "B", "N", "N", "N", "N", "N", "N", "B", "B", "B", "B", "N", "N", "N", "N", "N", "B", "N", "B", "B", "B", "B", "B", "B", "B", "N", "N", "N", "N", "N", "N", "B", "B", "B", "B", "N", "N", "B", "B", "B", "B", "N", "N", "N", "N", "B", "B", "B", "N", "N", "B", "N", "N", "N", "N", "B", "B", "B", "B", "N", "N", "N", "N", "N", "N", "B", "B", "B", "B", "B", "B", "N", "N", "N", "N", "N", "N", "B", "B", "B", "B", "B", "B", "N", "N", "N", "N", "N", "N", "B", "B", "B", "B", "B", "B", "N", "N", "N", "N", "N", "N", "B", "B", "B", "B", "B", "B", "N", "N", "N", "N", "N", "N", "B", "B", "B", "B", "B", "B", "N", "N", "N", "N", "N", "N", "B", "B", "B", "B", "B", "B", "N", "B", "B", "N", "N", "B", "B", "B", "B", "N", "N", "N", "B", "B", "B", "B", "N", "N", "N", "N", "N", "N", "B", "B", "B", "B", "B", "B", "B", "N", "N", "B", "N", "N", "N", "N", "B", "B", "B", "B", "N", "N", "N", "N", "N", "N", "B", "B", "N", "N", "La", "La", "La", "La", "Zn", "Zn", "Zn", "Zn", "La", "La", "La", "La", "Zn", "Zn", "Zn", "Zn", "La", "La", "La", "La"], "cartesian_positions_angstrom": [[-1.262, 1.468, -14.205], [-1.263, 5.074, -14.206], [-5.101, 1.444, -13.827], [-5.1, 5.067, -13.827], [-2.984, 6.851, -11.951], [-2.985, 3.238, -11.95], [-7.212, 6.854, -11.945], [-7.211, 3.241, -11.944], [-1.276, 1.308, -11.196], [-1.276, 4.921, -11.196], [-1.276, 5.461, -9.762], [-1.276, 1.848, -9.763], [-5.11, 2.673, -9.572], [-5.11, 6.287, -9.573], [-2.599, 6.291, -9.558], [-7.621, 2.678, -9.556], [-7.62, 6.291, -9.557], [-2.598, 2.677, -9.558], [-6.38, 1.985, -9.313], [-6.38, 5.599, -9.313], [-3.84, 1.985, -9.314], [-3.84, 5.599, -9.314], [-1.279, 4.493, -8.356], [-1.278, 0.881, -8.355], [-6.384, 0.893, -8.304], [-6.384, 4.507, -8.304], [-3.836, 0.893, -8.305], [-2.533, 3.615, -8.338], [-3.836, 4.507, -8.305], [-2.532, 0.003, -8.339], [-0.023, 3.617, -8.338], [-0.023, 0.004, -8.339], [-5.11, 3.643, -8.308], [-5.11, 0.028, -8.306], [-1.277, 1.794, -7.06], [-1.278, 5.409, -7.063], [-2.553, 2.708, -7.021], [-2.555, 6.322, -7.022], [-5.111, 2.72, -7.014], [-7.668, 2.71, -7.022], [-5.109, 6.335, -7.011], [-7.667, 6.323, -7.023], [-6.395, 1.822, -6.992], [-6.394, 5.436, -6.992], [-3.826, 1.822, -6.993], [-3.826, 5.434, -6.991], [-1.277, 0.901, -5.753], [-1.276, 4.514, -5.758], [-2.546, 3.611, -5.751], [-2.546, -0.004, -5.75], [-0.008, 3.609, -5.75], [-7.674, -0.004, -5.751], [-3.83, 0.903, -5.744], [-3.832, 4.517, -5.741], [-6.388, 4.517, -5.744], [-6.389, 0.903, -5.744], [-5.11, 3.618, -5.739], [-5.11, 0.005, -5.737], [-1.277, 5.417, -4.477], [-2.557, 2.709, -4.47], [-7.666, 6.322, -4.469], [-1.278, 1.808, -4.474], [-2.553, 6.322, -4.468], [-7.663, 2.708, -4.468], [-5.111, 6.324, -4.466], [-5.11, 2.712, -4.467], [-6.39, 5.421, -4.466], [-3.832, 1.807, -4.466], [-6.388, 1.807, -4.466], [-3.83, 5.422, -4.465], [-1.278, 4.517, -3.194], [-1.278, 0.903, -3.194], [-6.387, 4.517, -3.194], [-6.387, 0.903, -3.194], [-3.832, 4.517, -3.194], [-3.832, 0.903, -3.194], [0.0, 0.0, -3.194], [0.0, 3.613, -3.194], [-5.11, 0.0, -3.194], [-5.11, 3.613, -3.194], [-2.555, 0.0, -3.194], [-2.555, 3.613, -3.194], [0.0, 6.323, -1.916], [0.0, 2.71, -1.916], [-5.11, 6.323, -1.916], [-5.11, 2.71, -1.916], [-2.555, 6.323, -1.916], [-2.555, 2.71, -1.916], [-6.387, 1.807, -1.916], [-6.387, 5.42, -1.916], [-3.832, 1.807, -1.916], [-3.832, 5.42, -1.916], [-1.278, 1.807, -1.916], [-1.278, 5.42, -1.916], [-6.387, 0.903, -0.639], [-6.387, 4.517, -0.639], [-3.832, 0.903, -0.639], [-3.832, 4.517, -0.639], [-1.278, 0.903, -0.639], [-1.278, 4.517, -0.639], [-5.11, 3.613, -0.639], [-5.11, 7.227, -0.639], [-2.555, 3.613, -0.639], [-2.555, 7.227, -0.639], [0.0, 3.613, -0.639], [0.0, 7.227, -0.639], [-5.11, 2.71, 0.639], [-5.11, 6.323, 0.639], [-2.555, 2.71, 0.639], [-2.555, 6.323, 0.639], [-7.665, 2.71, 0.639], [-7.665, 6.323, 0.639], [-3.832, 5.42, 0.639], [-3.832, 1.807, 0.639], [-1.278, 5.42, 0.639], [-1.278, 1.807, 0.639], [-6.387, 5.42, 0.639], [-6.387, 1.807, 0.639], [-3.832, 4.517, 1.916], [-3.832, 0.903, 1.916], [-1.278, 4.517, 1.916], [-1.278, 0.903, 1.916], [-6.387, 4.517, 1.916], [-6.387, 0.903, 1.916], [-2.555, 0.0, 1.916], [-2.555, 3.613, 1.916], [0.0, 0.0, 1.916], [0.0, 3.613, 1.916], [-5.11, 0.0, 1.916], [-5.11, 3.613, 1.916], [-2.555, 6.323, 3.194], [-2.555, 2.71, 3.194], [0.0, 6.323, 3.194], [0.0, 2.71, 3.194], [-5.11, 6.323, 3.194], [-5.11, 2.71, 3.194], [-1.278, 1.807, 3.194], [-1.278, 5.42, 3.194], [-6.387, 1.807, 3.194], [-6.387, 5.42, 3.194], [-3.832, 1.807, 3.194], [-3.832, 5.42, 3.194], [-6.388, 4.516, 4.468], [-5.112, 0.005, 4.464], [-5.109, 3.619, 4.463], [-6.391, 0.903, 4.468], [-3.832, 0.902, 4.468], [-0.011, -0.003, 4.475], [-2.543, 3.61, 4.475], [-2.545, -0.004, 4.475], [-0.01, 3.61, 4.475], [-3.829, 4.516, 4.467], [-1.276, 4.517, 4.481], [-1.278, 0.903, 4.481], [-6.394, 1.82, 5.718], [-6.39, 5.434, 5.717], [-3.829, 1.821, 5.716], [-3.825, 5.433, 5.717], [-7.663, 6.32, 5.745], [-0.002, 2.707, 5.746], [-5.107, 6.333, 5.736], [-2.556, 2.707, 5.745], [-5.112, 2.721, 5.736], [-2.553, 6.321, 5.747], [-1.276, 5.41, 5.788], [-1.279, 1.795, 5.788], [-5.11, 0.029, 7.03], [-5.109, 3.642, 7.031], [-0.023, 0.001, 7.062], [-0.022, 3.616, 7.061], [-2.532, 3.615, 7.061], [-6.383, 4.506, 7.029], [-6.385, 0.892, 7.029], [-2.533, 0.003, 7.062], [-3.837, 0.893, 7.028], [-3.834, 4.506, 7.029], [-1.277, 4.491, 7.079], [-1.277, 0.878, 7.08], [-6.38, 5.599, 8.039], [-6.38, 1.985, 8.038], [-3.84, 1.986, 8.037], [-3.84, 5.599, 8.038], [-7.621, 6.29, 8.282], [-2.599, 2.677, 8.28], [-2.598, 6.291, 8.28], [-7.621, 2.678, 8.28], [-5.11, 6.288, 8.298], [-5.11, 2.674, 8.297], [-1.278, 5.461, 8.485], [-1.277, 1.848, 8.485], [-1.278, 4.92, 9.919], [-1.278, 1.308, 9.919], [-7.227, 6.857, 10.67], [-7.225, 3.244, 10.669], [-3.003, 3.248, 10.666], [-3.003, 6.861, 10.667], [-5.113, 1.452, 12.554], [-5.112, 5.078, 12.555], [-1.283, 1.48, 12.919], [-1.284, 5.087, 12.919], [-6.958, 3.279, 14.531], [-3.271, 3.278, 14.532], [-6.964, 6.892, 14.532], [-3.265, 6.892, 14.534], [-1.28, 5.08, 16.476], [-5.116, 5.094, 16.468], [-1.279, 1.479, 16.476], [-5.117, 1.472, 16.468], [-6.953, 3.283, 18.414], [-3.275, 3.283, 18.414], [-6.959, 6.896, 18.414], [-3.27, 6.897, 18.414]]}}, {"contact_face": "(110)", "contact_strains_percent": [-3.7, -3.7], "area_angstrom2": 36.9, "formula": "B64La12N64Zn12", "electron_barrier_eV": 2.48, "hole_barrier_eV": 3.3, "interface_energy_J_per_m2": 2.68, "k_mesh": [4, 4, 1], "largest_force_eV_per_angstrom": 0.211, "relaxation_settled": true, "thickest_mixed_layer_angstrom": 0.0, "contact_atoms": 24, "contact_atoms_over_3.6_angstrom_from_the_semiconductors": 17, "structure_from_the_learned_potential": {"lattice_angstrom": [[5.11, 3.613, 0.0], [-5.11, 3.613, 0.0], [-1.25, 1.83, 38.256]], "species": ["La", "La", "Zn", "Zn", "Zn", "Zn", "La", "La", "N", "N", "N", "N", "B", "B", "B", "B", "N", "N", "N", "B", "N", "B", "B", "B", "N", "N", "N", "N", "B", "B", "B", "B", "B", "N", "B", "N", "B", "B", "N", "N", "N", "N", "N", "N", "B", "B", "B", "B", "N", "N", "N", "N", "B", "B", "B", "B", "N", "N", "N", "N", "B", "B", "B", "B", "N", "N", "N", "N", "B", "B", "B", "B", "N", "N", "N", "N", "B", "B", "B", "B", "N", "N", "N", "N", "B", "B", "B", "B", "N", "N", "N", "N", "B", "B", "B", "B", "B", "B", "N", "N", "B", "B", "N", "N", "N", "N", "B", "B", "N", "B", "B", "N", "B", "B", "B", "B", "N", "N", "N", "N", "B", "B", "N", "B", "B", "N", "N", "N", "B", "B", "B", "B", "N", "N", "N", "N", "La", "La", "Zn", "Zn", "Zn", "Zn", "La", "La", "La", "Zn", "La", "Zn", "La", "Zn", "La", "Zn"], "cartesian_positions_angstrom": [[-1.492, 3.121, -15.25], [3.985, 3.115, -15.195], [1.244, 1.546, -14.579], [1.246, 4.713, -14.575], [-1.265, 1.398, -12.8], [-1.269, 4.854, -12.792], [1.305, 3.123, -11.884], [-3.846, 3.118, -11.867], [0.009, 2.634, -9.584], [-2.567, 2.636, -9.583], [2.551, 2.625, -9.58], [0.013, 6.243, -9.592], [1.28, 5.493, -9.392], [1.276, 1.891, -9.392], [-1.27, 5.581, -9.369], [-1.279, 1.973, -9.378], [-1.275, 4.481, -8.343], [3.828, 4.481, -8.354], [1.275, 4.46, -8.315], [0.002, 3.597, -8.298], [-3.832, 4.474, -8.318], [-2.557, 3.602, -8.3], [2.548, 3.59, -8.298], [-5.104, 3.593, -8.307], [2.563, 2.697, -7.02], [-0.002, 2.702, -7.026], [-2.551, 2.7, -7.03], [-0.002, 6.31, -7.03], [1.28, 5.414, -6.996], [-1.274, 5.418, -6.989], [1.28, 1.806, -6.987], [-1.274, 1.808, -6.995], [2.558, 3.611, -5.733], [-1.277, 4.507, -5.746], [0.003, 3.612, -5.735], [1.28, 4.509, -5.746], [0.001, -0.01, -5.737], [-2.552, 3.607, -5.737], [-1.274, 0.893, -5.751], [1.278, 0.889, -5.746], [2.555, 2.706, -4.476], [0.0, 2.705, -4.478], [0.005, 6.315, -4.476], [-2.556, 2.708, -4.477], [-1.276, 5.422, -4.457], [1.283, 5.416, -4.457], [1.279, 1.804, -4.46], [-1.279, 1.808, -4.46], [1.278, 4.517, -3.194], [-1.278, 4.517, -3.194], [-1.278, 0.903, -3.194], [1.278, 0.903, -3.194], [-2.555, 3.613, -3.194], [0.0, 0.0, -3.194], [0.0, 3.613, -3.194], [2.555, 3.613, -3.194], [-2.555, 2.71, -1.916], [0.0, 6.323, -1.916], [0.0, 2.71, -1.916], [2.555, 2.71, -1.916], [-1.278, 5.42, -1.916], [1.278, 1.807, -1.916], [1.278, 5.42, -1.916], [-1.278, 1.807, -1.916], [-1.278, 4.517, -0.639], [1.278, 0.903, -0.639], [1.278, 4.517, -0.639], [-1.278, 0.903, -0.639], [-5.11, 3.613, -0.639], [2.555, 3.613, -0.639], [-2.555, 3.613, -0.639], [0.0, 3.613, -0.639], [0.0, 6.323, 0.639], [2.555, 2.71, 0.639], [-2.555, 2.71, 0.639], [0.0, 2.71, 0.639], [1.278, 1.807, 0.639], [-1.278, 1.807, 0.639], [-1.278, 5.42, 0.639], [1.278, 5.42, 0.639], [1.278, 0.903, 1.916], [-1.278, 0.903, 1.916], [-1.278, 4.517, 1.916], [1.278, 4.517, 1.916], [2.555, 3.613, 1.916], [0.0, 3.613, 1.916], [-5.11, 3.613, 1.916], [-2.555, 3.613, 1.916], [2.555, 2.71, 3.194], [0.0, 2.71, 3.194], [0.0, 6.323, 3.194], [-2.555, 2.71, 3.194], [-1.278, 1.807, 3.194], [1.278, 5.42, 3.194], [1.278, 1.807, 3.194], [-1.278, 5.42, 3.194], [-2.554, 3.617, 4.458], [2.56, 3.612, 4.458], [1.281, 4.51, 4.477], [-3.836, 4.511, 4.476], [-0.001, -0.0, 4.459], [0.004, 3.612, 4.463], [-1.273, 4.513, 4.479], [-1.276, 0.899, 4.471], [-2.554, 2.702, 5.741], [2.553, 2.703, 5.745], [1.281, 5.416, 5.734], [-1.273, 1.805, 5.73], [0.005, 6.316, 5.75], [-1.275, 5.42, 5.737], [1.28, 1.8, 5.736], [0.006, 2.701, 5.752], [-0.002, 0.002, 6.989], [-2.556, 3.607, 6.986], [2.557, 3.617, 6.984], [0.006, 3.62, 6.988], [3.836, 4.509, 7.021], [1.273, 0.889, 7.027], [1.281, 4.513, 7.026], [-1.278, 4.504, 7.025], [-1.279, 1.793, 8.296], [1.285, 1.797, 8.295], [2.554, 2.668, 8.307], [1.28, 5.409, 8.304], [-1.284, 5.409, 8.299], [-2.553, 2.66, 8.311], [-0.001, 6.295, 8.346], [0.002, 2.678, 8.348], [0.007, 3.775, 9.382], [-0.002, 0.172, 9.371], [2.556, 3.7, 9.387], [-2.552, 3.702, 9.38], [1.29, 4.451, 9.598], [-1.282, 4.442, 9.589], [3.821, 4.456, 9.592], [-3.821, 4.448, 9.585], [2.558, 4.946, 11.887], [-2.549, 4.95, 11.904], [-0.003, 3.133, 12.797], [0.001, 6.754, 12.796], [2.553, 2.948, 14.583], [-2.555, 3.342, 14.585], [0.159, 4.935, 15.223], [-0.16, 1.32, 15.229], [-2.559, 4.972, 17.518], [-0.011, 3.177, 18.122], [2.537, 4.975, 17.576], [-0.014, 6.757, 18.124], [0.027, 1.358, 20.672], [-2.542, 3.146, 20.139], [-0.003, 4.968, 20.76], [2.571, 3.177, 20.137]]}, "structure_relaxed_in_r2scan": {"lattice_angstrom": [[5.11, 3.613, 0.0], [-5.11, 3.613, 0.0], [-1.144, 1.769, 38.494]], "species": ["La", "La", "Zn", "Zn", "Zn", "Zn", "La", "La", "N", "N", "N", "N", "B", "B", "B", "B", "N", "N", "N", "B", "N", "B", "B", "B", "N", "N", "N", "N", "B", "B", "B", "B", "B", "N", "B", "N", "B", "B", "N", "N", "N", "N", "N", "N", "B", "B", "B", "B", "N", "N", "N", "N", "B", "B", "B", "B", "N", "N", "N", "N", "B", "B", "B", "B", "N", "N", "N", "N", "B", "B", "B", "B", "N", "N", "N", "N", "B", "B", "B", "B", "N", "N", "N", "N", "B", "B", "B", "B", "N", "N", "N", "N", "B", "B", "B", "B", "B", "B", "N", "N", "B", "B", "N", "N", "N", "N", "B", "B", "N", "B", "B", "N", "B", "B", "B", "B", "N", "N", "N", "N", "B", "B", "N", "B", "B", "N", "N", "N", "B", "B", "B", "B", "N", "N", "N", "N", "La", "La", "Zn", "Zn", "Zn", "Zn", "La", "La", "La", "Zn", "La", "Zn", "La", "Zn", "La", "Zn"], "cartesian_positions_angstrom": [[-1.824, 3.343, -15.483], [4.025, 3.331, -15.343], [1.096, 1.935, -14.628], [1.115, 4.739, -14.639], [-1.247, 1.71, -12.94], [-1.236, 4.919, -12.922], [1.344, 3.298, -11.835], [-3.888, 3.315, -11.713], [0.003, 2.678, -9.57], [-2.564, 2.672, -9.572], [2.549, 2.681, -9.563], [-0.001, 6.287, -9.563], [1.274, 5.483, -9.45], [1.274, 1.877, -9.479], [-1.286, 5.617, -9.378], [-1.276, 2.006, -9.386], [-1.282, 4.518, -8.332], [3.831, 4.52, -8.331], [1.271, 4.494, -8.301], [-0.001, 3.62, -8.327], [-3.834, 4.499, -8.3], [-2.566, 3.622, -8.33], [2.547, 3.625, -8.324], [-5.105, 3.625, -8.326], [2.553, 2.714, -7.018], [-0.002, 2.711, -7.019], [-2.56, 2.713, -7.02], [-0.002, 6.327, -7.017], [1.273, 5.422, -7.01], [-1.28, 5.433, -7.008], [1.275, 1.809, -7.016], [-1.281, 1.82, -7.009], [2.55, 3.616, -5.746], [-1.277, 4.522, -5.745], [-0.003, 3.613, -5.749], [1.271, 4.517, -5.742], [-0.0, 0.005, -5.747], [-2.555, 3.616, -5.747], [-1.282, 0.904, -5.749], [1.278, 0.905, -5.743], [2.553, 2.714, -4.47], [-0.005, 2.712, -4.47], [0.001, 6.326, -4.472], [-2.555, 2.714, -4.469], [-1.279, 5.427, -4.464], [1.279, 5.423, -4.467], [1.275, 1.811, -4.467], [-1.281, 1.808, -4.468], [1.278, 4.517, -3.194], [-1.278, 4.517, -3.194], [-1.278, 0.903, -3.194], [1.278, 0.903, -3.194], [-2.555, 3.613, -3.194], [0.0, 0.0, -3.194], [0.0, 3.613, -3.194], [2.555, 3.613, -3.194], [-2.555, 2.71, -1.916], [0.0, 6.323, -1.916], [0.0, 2.71, -1.916], [2.555, 2.71, -1.916], [-1.278, 5.42, -1.916], [1.278, 1.807, -1.916], [1.278, 5.42, -1.916], [-1.278, 1.807, -1.916], [-1.278, 4.517, -0.639], [1.278, 0.903, -0.639], [1.278, 4.517, -0.639], [-1.278, 0.903, -0.639], [-5.11, 3.613, -0.639], [2.555, 3.613, -0.639], [-2.555, 3.613, -0.639], [0.0, 3.613, -0.639], [0.0, 6.323, 0.639], [2.555, 2.71, 0.639], [-2.555, 2.71, 0.639], [0.0, 2.71, 0.639], [1.278, 1.807, 0.639], [-1.278, 1.807, 0.639], [-1.278, 5.42, 0.639], [1.278, 5.42, 0.639], [1.278, 0.903, 1.916], [-1.278, 0.903, 1.916], [-1.278, 4.517, 1.916], [1.278, 4.517, 1.916], [2.555, 3.613, 1.916], [0.0, 3.613, 1.916], [-5.11, 3.613, 1.916], [-2.555, 3.613, 1.916], [2.555, 2.71, 3.194], [0.0, 2.71, 3.194], [0.0, 6.323, 3.194], [-2.555, 2.71, 3.194], [-1.278, 1.807, 3.194], [1.278, 5.42, 3.194], [1.278, 1.807, 3.194], [-1.278, 5.42, 3.194], [-2.554, 3.618, 4.467], [2.556, 3.614, 4.468], [1.278, 4.517, 4.468], [-3.834, 4.518, 4.468], [-0.0, 0.002, 4.468], [0.001, 3.616, 4.468], [-1.275, 4.518, 4.468], [-1.277, 0.904, 4.468], [-2.555, 2.707, 5.741], [2.556, 2.708, 5.742], [1.277, 5.418, 5.746], [-1.276, 1.806, 5.746], [-0.001, 6.321, 5.746], [-1.278, 5.418, 5.746], [1.279, 1.805, 5.747], [0.002, 2.709, 5.746], [-0.002, 0.008, 7.008], [-2.558, 3.614, 7.015], [2.554, 3.612, 7.011], [-0.005, 3.623, 7.008], [3.83, 4.518, 7.018], [1.273, 0.904, 7.019], [1.275, 4.515, 7.019], [-1.28, 4.519, 7.019], [-1.287, 1.814, 8.328], [1.278, 1.81, 8.328], [2.551, 2.681, 8.301], [1.282, 5.426, 8.328], [-1.284, 5.424, 8.329], [-2.558, 2.686, 8.297], [-0.002, 6.32, 8.332], [-0.002, 2.707, 8.329], [-0.008, 3.804, 9.385], [-0.0, 0.19, 9.384], [2.552, 3.673, 9.443], [-2.559, 3.672, 9.484], [1.28, 4.472, 9.568], [-1.286, 4.477, 9.566], [3.824, 4.475, 9.566], [-3.834, 4.478, 9.566], [2.573, 5.111, 11.713], [-2.591, 5.094, 11.837], [-0.013, 3.389, 12.94], [-0.023, 6.819, 12.931], [2.609, 2.909, 14.654], [-2.493, 3.716, 14.631], [0.417, 5.122, 15.469], [-0.304, 1.504, 15.385], [-2.482, 5.12, 17.586], [0.09, 3.275, 18.294], [2.626, 5.124, 17.624], [0.089, 6.954, 18.296], [-0.024, 1.51, 20.843], [-2.66, 3.149, 20.212], [-0.133, 5.118, 20.921], [2.454, 3.465, 20.209]]}}, {"contact_face": "(100)", "contact_strains_percent": [2.1, -3.7], "area_angstrom2": 55.4, "formula": "B88La16N90Zn12", "electron_barrier_eV": 2.52, "hole_barrier_eV": 3.26, "interface_energy_J_per_m2": 2.08, "k_mesh": [6, 4, 1], "largest_force_eV_per_angstrom": 0.129, "relaxation_settled": true, "thickest_mixed_layer_angstrom": 0.0, "contact_atoms": 28, "contact_atoms_over_3.6_angstrom_from_the_semiconductors": 20, "structure_from_the_learned_potential": {"lattice_angstrom": [[5.11, 0.0, 0.0], [0.0, 10.84, 0.0], [-2.575, 1.824, 33.42]], "species": ["Zn", "Zn", "Zn", "Zn", "La", "La", "La", "La", "N", "N", "N", "N", "N", "N", "B", "B", "B", "B", "B", "B", "N", "B", "N", "N", "N", "N", "B", "B", "N", "B", "B", "B", "N", "N", "N", "N", "N", "N", "B", "B", "B", "B", "B", "B", "B", "N", "N", "N", "N", "B", "N", "N", "B", "B", "B", "N", "N", "N", "N", "N", "N", "B", "B", "B", "B", "B", "B", "N", "N", "N", "N", "N", "N", "B", "B", "B", "B", "B", "B", "N", "N", "N", "N", "N", "N", "B", "B", "B", "B", "B", "B", "N", "N", "N", "N", "N", "N", "B", "B", "B", "B", "B", "B", "N", "N", "N", "N", "N", "N", "B", "B", "B", "B", "B", "B", "N", "N", "N", "N", "N", "N", "B", "B", "B", "B", "B", "B", "B", "B", "B", "N", "B", "N", "N", "N", "N", "B", "N", "B", "B", "B", "B", "N", "B", "N", "N", "N", "N", "N", "B", "B", "B", "B", "B", "B", "B", "N", "N", "N", "N", "N", "N", "B", "B", "B", "N", "B", "B", "N", "N", "N", "N", "B", "B", "N", "B", "B", "B", "B", "B", "N", "N", "N", "N", "N", "N", "La", "La", "La", "La", "Zn", "Zn", "Zn", "Zn", "La", "La", "La", "La", "Zn", "Zn", "Zn", "Zn", "La", "La", "La", "La"], "cartesian_positions_angstrom": [[2.564, 0.052, -12.507], [5.114, 8.854, -12.498], [5.101, 3.418, -12.04], [2.564, 5.532, -12.057], [0.003, 0.609, -10.85], [2.556, 8.474, -10.731], [5.113, 5.783, -10.201], [2.558, 3.026, -9.497], [1.206, 4.564, -8.375], [3.909, 4.565, -8.378], [3.834, 0.817, -8.368], [1.273, 0.815, -8.362], [1.292, 8.017, -8.346], [3.827, 8.023, -8.348], [2.556, 0.114, -8.148], [5.113, 3.843, -8.084], [5.108, 0.148, -8.078], [2.562, 7.313, -8.071], [5.114, 7.388, -8.02], [1.299, 5.368, -7.061], [2.558, 9.891, -7.084], [3.832, 5.367, -7.061], [0.005, 9.894, -7.07], [5.117, 2.7, -7.053], [2.567, 6.268, -7.042], [5.119, 6.308, -7.014], [1.284, 9.021, -7.02], [3.834, 9.02, -7.014], [2.566, 2.618, -6.996], [3.824, 1.833, -6.971], [1.304, 1.837, -6.972], [2.564, 3.589, -5.777], [3.842, 4.504, -5.764], [1.284, 4.502, -5.765], [1.288, 8.124, -5.758], [3.841, 8.121, -5.753], [1.269, 0.88, -5.745], [3.85, 0.872, -5.744], [5.119, 3.626, -5.72], [2.564, 7.216, -5.72], [2.556, 0.003, -5.718], [5.12, 7.223, -5.709], [5.118, -0.004, -5.697], [3.837, 5.407, -4.47], [1.283, 5.407, -4.473], [2.56, 6.312, -4.479], [2.56, 9.926, -4.478], [0.003, 6.316, -4.478], [0.006, 2.703, -4.479], [1.282, 9.025, -4.46], [2.561, 2.704, -4.468], [5.114, 9.923, -4.472], [1.287, 1.809, -4.453], [3.836, 1.808, -4.453], [3.838, 9.024, -4.459], [3.832, 4.517, -3.194], [3.832, 8.13, -3.194], [3.832, 0.903, -3.194], [1.278, 4.517, -3.194], [1.278, 8.13, -3.194], [1.278, 0.903, -3.194], [0.0, 7.227, -3.194], [0.0, 0.0, -3.194], [0.0, 3.613, -3.194], [2.555, 7.227, -3.194], [2.555, 0.0, -3.194], [2.555, 3.613, -3.194], [0.0, 6.323, -1.916], [0.0, 9.936, -1.916], [0.0, 2.71, -1.916], [2.555, 6.323, -1.916], [2.555, 9.936, -1.916], [2.555, 2.71, -1.916], [1.278, 9.033, -1.916], [1.278, 1.807, -1.916], [1.278, 5.42, -1.916], [3.832, 9.033, -1.916], [3.832, 1.807, -1.916], [3.832, 5.42, -1.916], [1.278, 8.13, -0.639], [1.278, 0.903, -0.639], [1.278, 4.517, -0.639], [3.832, 8.13, -0.639], [3.832, 0.903, -0.639], [3.832, 4.517, -0.639], [2.555, 0.0, -0.639], [2.555, 3.613, -0.639], [2.555, 7.227, -0.639], [5.11, 0.0, -0.639], [5.11, 3.613, -0.639], [5.11, 7.227, -0.639], [2.555, 9.936, 0.639], [2.555, 2.71, 0.639], [2.555, 6.323, 0.639], [0.0, 9.936, 0.639], [0.0, 2.71, 0.639], [0.0, 6.323, 0.639], [3.832, 1.807, 0.639], [3.832, 5.42, 0.639], [3.832, 9.033, 0.639], [1.278, 1.807, 0.639], [1.278, 5.42, 0.639], [1.278, 9.033, 0.639], [3.832, 0.903, 1.916], [3.832, 4.517, 1.916], [3.832, 8.13, 1.916], [1.278, 0.903, 1.916], [1.278, 4.517, 1.916], [1.278, 8.13, 1.916], [0.0, 3.613, 1.916], [0.0, 7.227, 1.916], [0.0, 0.0, 1.916], [2.555, 3.613, 1.916], [2.555, 7.227, 1.916], [2.555, 0.0, 1.916], [0.0, 2.71, 3.194], [0.0, 6.323, 3.194], [0.0, 9.936, 3.194], [2.555, 2.71, 3.194], [2.555, 6.323, 3.194], [2.555, 9.936, 3.194], [1.278, 5.42, 3.194], [1.278, 9.033, 3.194], [1.278, 1.807, 3.194], [3.832, 5.42, 3.194], [3.832, 9.033, 3.194], [3.832, 1.807, 3.194], [2.557, 7.227, 4.458], [-0.004, 7.232, 4.455], [-0.001, 3.616, 4.463], [1.275, 4.517, 4.47], [2.557, 0.006, 4.462], [1.277, 8.122, 4.467], [3.829, 8.13, 4.474], [3.832, 4.516, 4.465], [3.83, 0.902, 4.474], [2.555, 3.617, 4.463], [1.279, 0.898, 4.467], [0.0, 0.005, 4.46], [1.272, 5.415, 5.727], [3.824, 9.043, 5.726], [3.835, 5.418, 5.723], [2.549, 6.307, 5.743], [1.274, 9.036, 5.721], [2.546, 9.934, 5.74], [-0.005, 2.707, 5.748], [2.554, 2.703, 5.744], [0.001, 6.321, 5.747], [-0.005, 9.936, 5.744], [1.272, 1.793, 5.743], [3.835, 1.799, 5.742], [2.552, 7.223, 6.961], [-0.004, 3.593, 6.99], [2.552, 3.606, 6.978], [-0.004, 7.238, 6.98], [2.549, 0.01, 6.986], [3.813, 8.111, 7.02], [1.289, 8.108, 7.018], [3.834, 4.512, 7.025], [1.268, 4.51, 7.025], [3.832, 0.897, 7.037], [1.265, 0.89, 7.041], [-0.006, 10.823, 7.043], [1.258, 9.064, 8.244], [3.844, 9.063, 8.25], [-0.003, 9.845, 8.25], [3.833, 5.42, 8.283], [1.272, 5.417, 8.288], [2.541, 2.696, 8.286], [-0.004, 2.657, 8.316], [2.553, 6.274, 8.329], [2.55, 9.93, 8.338], [3.835, 1.768, 8.336], [1.26, 1.76, 8.334], [-0.005, 6.287, 8.354], [2.552, 3.78, 9.287], [-0.01, 3.706, 9.339], [2.557, 7.377, 9.332], [2.554, 0.239, 9.362], [0.0, 7.348, 9.421], [1.26, 4.404, 9.614], [3.836, 4.418, 9.615], [1.285, 8.04, 9.63], [3.827, 8.041, 9.635], [3.757, 0.958, 9.645], [1.351, 0.959, 9.647], [-0.003, 10.261, 10.762], [2.552, 2.176, 11.483], [-0.007, 4.88, 12.0], [2.552, 7.849, 12.12], [-0.001, 1.94, 13.324], [2.538, 10.657, 13.318], [2.547, 5.247, 13.76], [-0.002, 7.297, 13.776], [2.542, 7.782, 15.766], [5.091, 4.73, 15.787], [2.547, 2.368, 15.238], [5.092, 10.186, 14.984], [5.101, 7.242, 17.574], [2.537, 5.232, 17.565], [5.105, 1.824, 17.126], [2.539, 10.651, 17.132], [2.538, 7.786, 19.469], [5.083, 4.758, 19.714], [2.542, 2.37, 18.934], [5.091, 10.151, 18.91]]}, "structure_relaxed_in_r2scan": {"lattice_angstrom": [[5.11, 0.0, 0.0], [0.0, 10.84, 0.0], [-2.557, 1.809, 33.434]], "species": ["Zn", "Zn", "Zn", "Zn", "La", "La", "La", "La", "N", "N", "N", "N", "N", "N", "B", "B", "B", "B", "B", "B", "N", "B", "N", "N", "N", "N", "B", "B", "N", "B", "B", "B", "N", "N", "N", "N", "N", "N", "B", "B", "B", "B", "B", "B", "B", "N", "N", "N", "N", "B", "N", "N", "B", "B", "B", "N", "N", "N", "N", "N", "N", "B", "B", "B", "B", "B", "B", "N", "N", "N", "N", "N", "N", "B", "B", "B", "B", "B", "B", "N", "N", "N", "N", "N", "N", "B", "B", "B", "B", "B", "B", "N", "N", "N", "N", "N", "N", "B", "B", "B", "B", "B", "B", "N", "N", "N", "N", "N", "N", "B", "B", "B", "B", "B", "B", "N", "N", "N", "N", "N", "N", "B", "B", "B", "B", "B", "B", "B", "B", "B", "N", "B", "N", "N", "N", "N", "B", "N", "B", "B", "B", "B", "N", "B", "N", "N", "N", "N", "N", "B", "B", "B", "B", "B", "B", "B", "N", "N", "N", "N", "N", "N", "B", "B", "B", "N", "B", "B", "N", "N", "N", "N", "B", "B", "N", "B", "B", "B", "B", "B", "N", "N", "N", "N", "N", "N", "La", "La", "La", "La", "Zn", "Zn", "Zn", "Zn", "La", "La", "La", "La", "Zn", "Zn", "Zn", "Zn", "La", "La", "La", "La"], "cartesian_positions_angstrom": [[2.555, 0.104, -12.58], [5.107, 8.937, -12.531], [5.105, 3.47, -12.033], [2.555, 5.636, -12.168], [-0.001, 0.7, -10.767], [2.552, 8.592, -10.662], [5.109, 5.872, -10.231], [2.553, 3.124, -9.51], [1.197, 4.622, -8.363], [3.909, 4.622, -8.363], [3.837, 0.852, -8.345], [1.269, 0.851, -8.345], [1.287, 8.067, -8.326], [3.821, 8.068, -8.326], [2.553, 0.143, -8.168], [5.108, 3.882, -8.126], [5.108, 0.181, -8.057], [2.554, 7.32, -8.115], [5.109, 7.41, -8.037], [1.285, 5.411, -7.081], [2.553, 9.928, -7.059], [3.818, 5.412, -7.082], [-0.002, 9.923, -7.045], [5.107, 2.724, -7.058], [2.551, 6.306, -7.032], [5.107, 6.346, -6.994], [1.281, 9.042, -7.051], [3.824, 9.042, -7.05], [2.551, 2.638, -6.986], [3.813, 1.853, -7.004], [1.291, 1.852, -7.004], [2.553, 3.602, -5.794], [3.831, 4.513, -5.762], [1.276, 4.513, -5.761], [1.279, 8.141, -5.748], [3.827, 8.141, -5.747], [1.263, 0.89, -5.737], [3.844, 0.89, -5.738], [5.108, 3.629, -5.744], [2.553, 7.224, -5.735], [2.553, 0.013, -5.728], [5.108, 7.232, -5.719], [5.108, 0.001, -5.708], [3.829, 5.412, -4.484], [1.279, 5.412, -4.484], [2.554, 6.322, -4.472], [2.554, 9.935, -4.47], [-0.0, 6.323, -4.465], [-0.001, 2.709, -4.471], [1.279, 9.032, -4.468], [2.554, 2.71, -4.464], [5.109, 9.928, -4.463], [1.281, 1.815, -4.465], [3.828, 1.814, -4.465], [3.829, 9.032, -4.468], [3.832, 4.517, -3.194], [3.832, 8.13, -3.194], [3.832, 0.903, -3.194], [1.278, 4.517, -3.194], [1.278, 8.13, -3.194], [1.278, 0.903, -3.194], [0.0, 7.227, -3.194], [0.0, 0.0, -3.194], [0.0, 3.613, -3.194], [2.555, 7.227, -3.194], [2.555, 0.0, -3.194], [2.555, 3.613, -3.194], [0.0, 6.323, -1.916], [0.0, 9.936, -1.916], [0.0, 2.71, -1.916], [2.555, 6.323, -1.916], [2.555, 9.936, -1.916], [2.555, 2.71, -1.916], [1.278, 9.033, -1.916], [1.278, 1.807, -1.916], [1.278, 5.42, -1.916], [3.832, 9.033, -1.916], [3.832, 1.807, -1.916], [3.832, 5.42, -1.916], [1.278, 8.13, -0.639], [1.278, 0.903, -0.639], [1.278, 4.517, -0.639], [3.832, 8.13, -0.639], [3.832, 0.903, -0.639], [3.832, 4.517, -0.639], [2.555, 0.0, -0.639], [2.555, 3.613, -0.639], [2.555, 7.227, -0.639], [5.11, 0.0, -0.639], [5.11, 3.613, -0.639], [5.11, 7.227, -0.639], [2.555, 9.936, 0.639], [2.555, 2.71, 0.639], [2.555, 6.323, 0.639], [0.0, 9.936, 0.639], [0.0, 2.71, 0.639], [0.0, 6.323, 0.639], [3.832, 1.807, 0.639], [3.832, 5.42, 0.639], [3.832, 9.033, 0.639], [1.278, 1.807, 0.639], [1.278, 5.42, 0.639], [1.278, 9.033, 0.639], [3.832, 0.903, 1.916], [3.832, 4.517, 1.916], [3.832, 8.13, 1.916], [1.278, 0.903, 1.916], [1.278, 4.517, 1.916], [1.278, 8.13, 1.916], [0.0, 3.613, 1.916], [0.0, 7.227, 1.916], [0.0, 0.0, 1.916], [2.555, 3.613, 1.916], [2.555, 7.227, 1.916], [2.555, 0.0, 1.916], [0.0, 2.71, 3.194], [0.0, 6.323, 3.194], [0.0, 9.936, 3.194], [2.555, 2.71, 3.194], [2.555, 6.323, 3.194], [2.555, 9.936, 3.194], [1.278, 5.42, 3.194], [1.278, 9.033, 3.194], [1.278, 1.807, 3.194], [3.832, 5.42, 3.194], [3.832, 9.033, 3.194], [3.832, 1.807, 3.194], [2.554, 7.23, 4.46], [0.001, 7.234, 4.463], [0.0, 3.612, 4.468], [1.277, 4.517, 4.47], [2.557, 0.003, 4.474], [1.28, 8.133, 4.468], [3.83, 8.129, 4.465], [3.834, 4.518, 4.472], [3.832, 0.907, 4.475], [2.556, 3.612, 4.466], [1.278, 0.902, 4.473], [-0.002, 0.0, 4.475], [1.275, 5.425, 5.739], [3.834, 9.04, 5.739], [3.836, 5.426, 5.741], [2.555, 6.321, 5.737], [1.274, 9.043, 5.741], [2.555, 9.937, 5.751], [0.001, 2.714, 5.75], [2.554, 2.714, 5.742], [0.001, 6.33, 5.744], [-0.002, 9.937, 5.743], [1.275, 1.8, 5.761], [3.836, 1.804, 5.762], [2.554, 7.23, 6.984], [-0.0, 3.616, 7.011], [2.556, 3.623, 6.996], [-0.0, 7.242, 7.005], [2.554, 0.021, 7.021], [3.818, 8.12, 7.013], [1.29, 8.12, 7.013], [3.837, 4.532, 7.02], [1.274, 4.532, 7.018], [3.833, 0.904, 7.04], [1.276, 0.904, 7.041], [-0.0, 10.831, 7.073], [1.26, 9.082, 8.281], [3.848, 9.083, 8.281], [-0.001, 9.868, 8.264], [3.839, 5.432, 8.323], [1.272, 5.432, 8.322], [2.556, 2.735, 8.269], [0.001, 2.695, 8.305], [2.556, 6.311, 8.321], [2.553, 9.954, 8.332], [3.844, 1.801, 8.36], [1.267, 1.801, 8.36], [0.0, 6.317, 8.335], [2.554, 3.8, 9.312], [0.0, 3.709, 9.389], [2.555, 7.411, 9.331], [2.555, 0.269, 9.403], [-0.001, 7.37, 9.445], [1.266, 4.458, 9.6], [3.842, 4.456, 9.599], [1.283, 8.079, 9.62], [3.826, 8.08, 9.62], [3.752, 1.01, 9.641], [1.357, 1.01, 9.64], [-0.001, 10.352, 10.787], [2.554, 2.26, 11.507], [-0.004, 4.983, 11.935], [2.554, 7.929, 12.042], [0.0, 2.026, 13.442], [2.55, 10.698, 13.309], [2.55, 5.327, 13.807], [-0.0, 7.334, 13.857], [2.554, 7.927, 15.661], [5.104, 4.673, 15.68], [2.555, 2.392, 15.364], [5.106, 10.305, 15.171], [5.11, 7.29, 17.397], [2.548, 5.303, 17.348], [5.11, 1.871, 17.31], [2.548, 10.723, 17.359], [2.553, 7.811, 19.346], [5.104, 4.884, 19.536], [2.553, 2.505, 19.046], [5.104, 10.093, 19.026]]}}, {"contact_face": "(110)", "contact_strains_percent": [-3.7, -3.7], "area_angstrom2": 55.4, "formula": "B84La18N84Zn18", "electron_barrier_eV": 2.35, "hole_barrier_eV": 3.44, "interface_energy_J_per_m2": 2.82, "rough_electron_barriers_at_the_semiconductors_upper_and_lower_faces_from_the_field_in_its_middle_eV": [2.74, 1.95], "k_mesh": [4, 4, 1], "largest_force_eV_per_angstrom": 0.313, "relaxation_settled": true, "thickest_mixed_layer_angstrom": 0.0, "contact_atoms": 36, "contact_atoms_over_3.6_angstrom_from_the_semiconductors": 26, "structure_from_the_learned_potential": {"lattice_angstrom": [[5.11, 3.613, 0.0], [-5.11, 7.227, 0.0], [2.443, 1.262, 35.774]], "species": ["La", "La", "La", "Zn", "Zn", "Zn", "Zn", "Zn", "Zn", "La", "La", "La", "N", "N", "N", "N", "N", "N", "B", "B", "B", "B", "B", "B", "N", "N", "B", "N", "N", "N", "B", "N", "B", "B", "B", "B", "N", "N", "N", "N", "N", "N", "B", "B", "B", "B", "B", "B", "N", "N", "N", "B", "N", "B", "B", "N", "N", "B", "B", "B", "N", "N", "N", "B", "N", "N", "N", "B", "B", "B", "B", "B", "N", "N", "N", "N", "N", "N", "B", "B", "B", "B", "B", "B", "N", "N", "N", "N", "N", "N", "B", "B", "B", "B", "B", "B", "N", "N", "N", "N", "N", "N", "B", "B", "B", "B", "B", "B", "N", "N", "N", "N", "N", "N", "B", "B", "B", "B", "B", "B", "N", "N", "N", "N", "N", "N", "B", "B", "B", "B", "B", "B", "N", "N", "N", "N", "N", "N", "B", "B", "B", "B", "B", "B", "B", "B", "B", "B", "B", "B", "N", "N", "N", "N", "N", "N", "N", "B", "B", "N", "N", "B", "B", "B", "B", "N", "N", "N", "B", "B", "B", "B", "B", "B", "N", "N", "N", "N", "N", "N", "La", "La", "La", "Zn", "Zn", "Zn", "Zn", "Zn", "Zn", "La", "La", "La", "Zn", "Zn", "Zn", "La", "La", "La", "Zn", "Zn", "Zn", "La", "La", "La"], "cartesian_positions_angstrom": [[0.125, 4.067, -15.358], [-3.354, 5.256, -15.291], [3.369, 2.725, -15.268], [2.73, 5.845, -14.682], [0.807, 0.989, -14.608], [-0.804, 7.02, -14.614], [-1.504, 4.633, -12.886], [-0.018, 9.431, -12.879], [1.696, 3.437, -12.81], [-0.822, 1.634, -12.038], [0.994, 6.533, -12.071], [-2.543, 7.534, -11.974], [2.544, 6.182, -9.637], [-2.56, 6.238, -9.621], [0.001, 6.198, -9.617], [2.562, 2.602, -9.612], [-0.012, 2.592, -9.595], [0.0, 9.885, -9.579], [-1.289, 5.538, -9.373], [1.282, 1.925, -9.365], [-3.847, 5.573, -9.364], [1.276, 5.507, -9.337], [-1.268, 9.195, -9.339], [-1.283, 1.921, -9.302], [-1.285, 4.454, -8.35], [1.274, 8.079, -8.354], [-2.562, 3.593, -8.312], [-3.826, 8.068, -8.318], [1.273, 4.437, -8.321], [-1.269, 8.083, -8.328], [2.554, 3.56, -8.299], [3.826, 4.442, -8.304], [-0.01, 3.571, -8.312], [-0.004, 7.201, -8.308], [-5.105, 7.197, -8.278], [-2.545, 7.202, -8.295], [2.545, 6.302, -7.033], [-0.003, 6.291, -7.033], [2.552, 2.671, -7.02], [-0.002, 2.678, -7.03], [-2.558, 6.301, -7.026], [0.004, 9.904, -7.009], [-1.286, 5.404, -6.987], [1.274, 1.776, -6.982], [-3.83, 5.403, -6.98], [1.275, 5.401, -6.979], [-1.273, 9.012, -6.972], [-1.285, 1.79, -6.978], [-1.28, 4.502, -5.753], [1.274, 8.114, -5.749], [-1.272, 8.103, -5.742], [0.005, 7.209, -5.726], [1.277, 4.504, -5.748], [-0.0, 3.606, -5.738], [-2.558, 3.607, -5.729], [3.831, 4.502, -5.745], [1.269, 0.889, -5.74], [2.554, 3.604, -5.728], [-2.563, 7.221, -5.723], [0.0, -0.014, -5.714], [-0.002, 6.313, -4.47], [2.56, 6.321, -4.471], [-2.555, 6.321, -4.467], [-1.282, 5.418, -4.457], [2.552, 2.707, -4.47], [-0.001, 9.926, -4.46], [-0.0, 2.712, -4.475], [-1.274, 1.805, -4.456], [1.283, 5.42, -4.455], [-1.28, 9.031, -4.455], [1.276, 1.805, -4.454], [-3.83, 5.419, -4.454], [1.278, 8.13, -3.194], [1.278, 0.903, -3.194], [3.832, 4.517, -3.194], [-1.278, 4.517, -3.194], [-1.278, 8.13, -3.194], [1.278, 4.517, -3.194], [-2.555, 7.227, -3.194], [2.555, 3.613, -3.194], [0.0, 3.613, -3.194], [0.0, 7.227, -3.194], [-5.11, 7.227, -3.194], [-2.555, 3.613, -3.194], [-2.555, 6.323, -1.916], [2.555, 2.71, -1.916], [0.0, 2.71, -1.916], [0.0, 6.323, -1.916], [0.0, 9.936, -1.916], [2.555, 6.323, -1.916], [-1.278, 9.033, -1.916], [-1.278, 1.807, -1.916], [1.278, 5.42, -1.916], [-3.832, 5.42, -1.916], [1.278, 1.807, -1.916], [-1.278, 5.42, -1.916], [-1.278, 8.13, -0.639], [3.832, 4.517, -0.639], [1.278, 4.517, -0.639], [1.278, 8.13, -0.639], [1.278, 0.903, -0.639], [-1.278, 4.517, -0.639], [-5.11, 7.227, -0.639], [0.0, 3.613, -0.639], [-2.555, 3.613, -0.639], [-2.555, 7.227, -0.639], [2.555, 3.613, -0.639], [0.0, 7.227, -0.639], [0.0, 9.936, 0.639], [0.0, 2.71, 0.639], [2.555, 6.323, 0.639], [-2.555, 6.323, 0.639], [2.555, 2.71, 0.639], [0.0, 6.323, 0.639], [1.278, 1.807, 0.639], [1.278, 5.42, 0.639], [-1.278, 5.42, 0.639], [-1.278, 9.033, 0.639], [-1.278, 1.807, 0.639], [-3.832, 5.42, 0.639], [1.278, 0.903, 1.916], [1.278, 4.517, 1.916], [-1.278, 4.517, 1.916], [-1.278, 8.13, 1.916], [3.832, 4.517, 1.916], [1.278, 8.13, 1.916], [2.555, 3.613, 1.916], [-2.555, 3.613, 1.916], [0.0, 7.227, 1.916], [-5.11, 7.227, 1.916], [0.0, 3.613, 1.916], [-2.555, 7.227, 1.916], [2.555, 2.71, 3.194], [2.555, 6.323, 3.194], [0.0, 6.323, 3.194], [0.0, 9.936, 3.194], [0.0, 2.71, 3.194], [-2.555, 6.323, 3.194], [-1.278, 1.807, 3.194], [-1.278, 5.42, 3.194], [-3.832, 5.42, 3.194], [1.278, 1.807, 3.194], [1.278, 5.42, 3.194], [-1.278, 9.033, 3.194], [-0.004, 7.228, 4.44], [0.003, 0.007, 4.439], [-0.001, 3.619, 4.44], [-2.559, 3.611, 4.441], [-2.556, 7.226, 4.439], [2.553, 3.611, 4.44], [-1.276, 8.13, 4.473], [1.268, 8.128, 4.474], [1.275, 0.904, 4.479], [-1.278, 4.511, 4.478], [3.836, 4.51, 4.477], [1.274, 4.514, 4.48], [-2.567, 6.286, 5.758], [-1.284, 9.036, 5.736], [-3.837, 5.415, 5.742], [2.55, 6.279, 5.76], [2.549, 2.674, 5.762], [-1.295, 5.414, 5.753], [1.275, 5.411, 5.757], [-1.286, 1.797, 5.756], [1.277, 1.802, 5.762], [-0.008, 6.294, 5.791], [-0.002, 9.922, 5.789], [-0.008, 2.688, 5.795], [0.0, 7.401, 6.801], [0.002, 0.185, 6.824], [-0.009, 3.8, 6.823], [-2.55, 3.681, 6.875], [2.545, 3.691, 6.884], [-2.569, 7.298, 6.88], [-1.28, 8.073, 6.994], [1.275, 8.071, 7.015], [-1.289, 4.469, 7.033], [1.271, 4.468, 7.037], [-3.831, 8.078, 7.048], [3.826, 4.452, 7.047], [-2.77, 5.032, 9.238], [-2.245, 8.736, 9.214], [2.487, 5.042, 9.316], [-0.031, 3.11, 10.147], [-0.229, 6.52, 10.452], [0.284, 0.25, 10.575], [-2.515, 7.01, 11.893], [1.414, 5.864, 12.221], [3.866, 4.782, 12.291], [0.073, 8.791, 12.609], [-1.34, 4.302, 12.691], [1.63, 2.599, 12.698], [-0.002, 3.44, 15.596], [-1.719, 9.511, 15.55], [1.674, 8.274, 15.549], [2.488, 5.3, 15.09], [-4.286, 7.664, 14.952], [-0.937, 6.505, 15.022], [4.306, 4.672, 17.571], [-2.61, 7.099, 17.607], [0.817, 5.887, 17.621], [1.718, 2.854, 18.202], [-0.01, 8.878, 18.143], [-1.7, 4.096, 18.19]]}, "structure_relaxed_in_r2scan": {"lattice_angstrom": [[5.11, 3.613, 0.0], [-5.11, 7.227, 0.0], [2.418, 1.083, 35.9]], "species": ["La", "La", "La", "Zn", "Zn", "Zn", "Zn", "Zn", "Zn", "La", "La", "La", "N", "N", "N", "N", "N", "N", "B", "B", "B", "B", "B", "B", "N", "N", "B", "N", "N", "N", "B", "N", "B", "B", "B", "B", "N", "N", "N", "N", "N", "N", "B", "B", "B", "B", "B", "B", "N", "N", "N", "B", "N", "B", "B", "N", "N", "B", "B", "B", "N", "N", "N", "B", "N", "N", "N", "B", "B", "B", "B", "B", "N", "N", "N", "N", "N", "N", "B", "B", "B", "B", "B", "B", "N", "N", "N", "N", "N", "N", "B", "B", "B", "B", "B", "B", "N", "N", "N", "N", "N", "N", "B", "B", "B", "B", "B", "B", "N", "N", "N", "N", "N", "N", "B", "B", "B", "B", "B", "B", "N", "N", "N", "N", "N", "N", "B", "B", "B", "B", "B", "B", "N", "N", "N", "N", "N", "N", "B", "B", "B", "B", "B", "B", "B", "B", "B", "B", "B", "B", "N", "N", "N", "N", "N", "N", "N", "B", "B", "N", "N", "B", "B", "B", "B", "N", "N", "N", "B", "B", "B", "B", "B", "B", "N", "N", "N", "N", "N", "N", "La", "La", "La", "Zn", "Zn", "Zn", "Zn", "Zn", "Zn", "La", "La", "La", "Zn", "Zn", "Zn", "La", "La", "La", "Zn", "Zn", "Zn", "La", "La", "La"], "cartesian_positions_angstrom": [[0.195, 4.133, -15.425], [-3.243, 5.438, -15.358], [3.55, 2.884, -15.239], [2.814, 5.958, -14.634], [0.954, 1.158, -14.576], [-0.71, 7.125, -14.615], [-1.448, 4.798, -12.86], [0.204, 9.489, -12.814], [1.791, 3.611, -12.833], [-0.62, 1.737, -11.873], [1.062, 6.605, -12.048], [-2.436, 7.704, -11.788], [2.534, 6.241, -9.598], [-2.554, 6.304, -9.576], [0.009, 6.269, -9.593], [2.576, 2.647, -9.593], [-0.029, 2.641, -9.559], [0.01, 9.933, -9.555], [-1.28, 5.564, -9.444], [1.272, 1.887, -9.559], [-3.84, 5.634, -9.366], [1.273, 5.548, -9.35], [-1.266, 9.244, -9.362], [-1.29, 1.966, -9.306], [-1.285, 4.503, -8.352], [1.276, 8.125, -8.343], [-2.56, 3.626, -8.352], [-3.828, 8.125, -8.303], [1.275, 4.475, -8.325], [-1.268, 8.12, -8.324], [2.559, 3.585, -8.345], [3.824, 4.494, -8.288], [-0.008, 3.595, -8.348], [0.001, 7.239, -8.34], [-5.095, 7.254, -8.312], [-2.562, 7.254, -8.318], [2.55, 6.322, -7.035], [-0.001, 6.319, -7.038], [2.555, 2.697, -7.021], [-0.009, 2.707, -7.022], [-2.55, 6.33, -7.02], [0.01, 9.938, -7.009], [-1.282, 5.422, -7.023], [1.275, 1.803, -7.027], [-3.827, 5.432, -7.001], [1.275, 5.414, -7.01], [-1.27, 9.043, -7.004], [-1.28, 1.8, -6.994], [-1.279, 4.51, -5.757], [1.276, 8.128, -5.748], [-1.275, 8.125, -5.75], [-0.0, 7.222, -5.754], [1.276, 4.512, -5.749], [-0.0, 3.605, -5.751], [-2.559, 3.611, -5.756], [3.83, 4.513, -5.73], [1.28, 0.901, -5.743], [2.555, 3.607, -5.751], [-2.555, 7.226, -5.739], [0.004, 0.002, -5.742], [-0.001, 6.324, -4.476], [2.55, 6.327, -4.474], [-2.554, 6.32, -4.468], [-1.277, 5.417, -4.472], [2.559, 2.711, -4.471], [-0.001, 9.94, -4.469], [-0.0, 2.709, -4.469], [-1.281, 1.811, -4.461], [1.276, 5.419, -4.468], [-1.275, 9.032, -4.467], [1.281, 1.807, -4.468], [-3.835, 5.424, -4.463], [1.278, 8.13, -3.194], [1.278, 0.903, -3.194], [3.832, 4.517, -3.194], [-1.278, 4.517, -3.194], [-1.278, 8.13, -3.194], [1.278, 4.517, -3.194], [-2.555, 7.227, -3.194], [2.555, 3.613, -3.194], [0.0, 3.613, -3.194], [0.0, 7.227, -3.194], [-5.11, 7.227, -3.194], [-2.555, 3.613, -3.194], [-2.555, 6.323, -1.916], [2.555, 2.71, -1.916], [0.0, 2.71, -1.916], [0.0, 6.323, -1.916], [0.0, 9.936, -1.916], [2.555, 6.323, -1.916], [-1.278, 9.033, -1.916], [-1.278, 1.807, -1.916], [1.278, 5.42, -1.916], [-3.832, 5.42, -1.916], [1.278, 1.807, -1.916], [-1.278, 5.42, -1.916], [-1.278, 8.13, -0.639], [3.832, 4.517, -0.639], [1.278, 4.517, -0.639], [1.278, 8.13, -0.639], [1.278, 0.903, -0.639], [-1.278, 4.517, -0.639], [-5.11, 7.227, -0.639], [0.0, 3.613, -0.639], [-2.555, 3.613, -0.639], [-2.555, 7.227, -0.639], [2.555, 3.613, -0.639], [0.0, 7.227, -0.639], [0.0, 9.936, 0.639], [0.0, 2.71, 0.639], [2.555, 6.323, 0.639], [-2.555, 6.323, 0.639], [2.555, 2.71, 0.639], [0.0, 6.323, 0.639], [1.278, 1.807, 0.639], [1.278, 5.42, 0.639], [-1.278, 5.42, 0.639], [-1.278, 9.033, 0.639], [-1.278, 1.807, 0.639], [-3.832, 5.42, 0.639], [1.278, 0.903, 1.916], [1.278, 4.517, 1.916], [-1.278, 4.517, 1.916], [-1.278, 8.13, 1.916], [3.832, 4.517, 1.916], [1.278, 8.13, 1.916], [2.555, 3.613, 1.916], [-2.555, 3.613, 1.916], [0.0, 7.227, 1.916], [-5.11, 7.227, 1.916], [0.0, 3.613, 1.916], [-2.555, 7.227, 1.916], [2.555, 2.71, 3.194], [2.555, 6.323, 3.194], [0.0, 6.323, 3.194], [0.0, 9.936, 3.194], [0.0, 2.71, 3.194], [-2.555, 6.323, 3.194], [-1.278, 1.807, 3.194], [-1.278, 5.42, 3.194], [-3.832, 5.42, 3.194], [1.278, 1.807, 3.194], [1.278, 5.42, 3.194], [-1.278, 9.033, 3.194], [0.002, 7.238, 4.454], [-0.001, 0.015, 4.456], [-0.001, 3.623, 4.46], [-2.554, 3.615, 4.467], [-2.554, 7.23, 4.469], [2.552, 3.617, 4.466], [-1.273, 8.134, 4.463], [1.276, 8.134, 4.463], [1.276, 0.907, 4.466], [-1.276, 4.519, 4.466], [3.832, 4.52, 4.466], [1.274, 4.52, 4.466], [-2.557, 6.304, 5.748], [-1.28, 9.047, 5.77], [-3.826, 5.433, 5.77], [2.553, 6.301, 5.749], [2.557, 2.691, 5.749], [-1.29, 5.426, 5.781], [1.284, 5.426, 5.778], [-1.284, 1.818, 5.78], [1.286, 1.818, 5.781], [-0.002, 6.319, 5.771], [0.003, 9.946, 5.772], [-0.001, 2.714, 5.782], [-0.001, 7.419, 6.805], [0.005, 0.214, 6.82], [-0.004, 3.812, 6.839], [-2.558, 3.657, 6.936], [2.557, 3.671, 6.928], [-2.557, 7.268, 6.948], [-1.271, 8.097, 6.996], [1.272, 8.096, 6.996], [-1.288, 4.483, 7.02], [1.28, 4.488, 7.017], [-3.824, 8.102, 7.017], [3.831, 4.485, 7.023], [-2.684, 5.115, 9.166], [-2.369, 8.74, 9.161], [2.516, 5.111, 9.218], [-0.028, 3.224, 10.27], [-0.222, 6.43, 10.644], [0.268, 0.298, 10.657], [-2.55, 7.006, 11.992], [1.381, 5.701, 12.354], [3.818, 4.764, 12.326], [0.018, 8.789, 12.638], [-1.498, 4.207, 12.884], [1.602, 2.629, 12.902], [0.046, 3.395, 15.712], [-1.696, 9.36, 15.658], [1.768, 8.262, 15.684], [2.617, 5.203, 15.265], [-4.292, 7.599, 14.979], [-0.752, 6.42, 15.025], [4.434, 4.604, 17.713], [-2.526, 7.031, 17.593], [0.822, 5.848, 17.717], [1.786, 2.802, 18.29], [0.045, 8.821, 18.281], [-1.655, 4.028, 18.322]]}}], "notes_on_the_results": {"notes": ["the search could add or remove atoms at the chemical potentials given, as if from a reservoir, and the interface energy includes what that gained; had the two crystals been their only source, with pure elements left over, the same cells would give 2.71 J/m², or less if those elements reacted in turn"]}, "run_times": ["structure search with the learned potential PET-MAD, 4 runs (152 to 212 atoms): 725 to 853 s each on 16 vCPUs (AMD EPYC, Intel Xeon).", "r²SCAN relaxation in our DFT code, 4 runs (152 to 212 atoms): 356 to 890 s each on 16 vCPUs (Intel Xeon).", "r²SCAN single point in our DFT code (212 atoms): 456 s on 16 vCPUs (AMD EPYC).", "r²SCAN single point in our DFT code, 3 runs (152 to 206 atoms): 76 to 204 s each on 16 vCPUs (Intel Xeon)."]}